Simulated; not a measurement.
{"formula": "CaTiTeO6", "space_group": "P312", "property": "electronic permittivity and Born charges", "method": {"name": "HSE06 perturbation theory, with the ions held, on the structure from r²SCAN", "program": "dft", "known_error": "In our tests of HSE06 on 19 crystals without moments, the electronic permittivity was typically 2% from the measured one, and at worst 35% too low."}, "notes": ["The indices and the reflectance, at normal incidence, hold well below the gap and above the vibrations, and the polarisability is by Clausius and Mossotti's relation. A single permittivity is a mean over directions, and the single index and the reflectance follow from the mean electronic permittivity. The principal indices are listed lowest first, and the birefringence is their spread.", "Tensors have x along a and y in the plane of a and b, and a Born tensor is that of the atom at its site's listed position, with a row for each direction of the field.", "The structure's stability wasn't tested in HSE06.", "The values leave out spin–orbit coupling.", "The remaining notes are on the crystal's structure and ground state.", "In a wide-gap oxide of Ti, V, Nb, Ta, Mo or W, the gap in r²SCAN is typically 0 to 15% below the measured edge of absorption, by our tests."], "structure": {"cell": {"a": 5.16, "c": 5.007}, "sites": [["Ca", "1a", 0, 0, 0], ["Ti", "1d", "1/3", "2/3", 0.5], ["Te", "1f", "2/3", "1/3", 0.5], ["O", "6l", 0.3758, 0.0061, 0.7131]], "relaxed_in": "r²SCAN", "starting_structure": "a calculated one, made by putting other elements into a structure from the Materials Project or the Crystallography Open Database and relaxing it with the learned potential PET-OMat"}, "values": {"electronic_permittivity": 3.67, "refractive_index": 1.92, "principal_refractive_indices": [1.716, 2.008, 2.008], "birefringence": 0.292, "reflectance_below_the_gap": 0.099, "electronic_polarisability_Å3_per_formula_unit": 13.0, "electronic_permittivity_tensor": [[4.03, 0, 0], [0, 4.03, 0], [0, 0, 2.94]], "born_charges_e": [{"site": "Ca", "mean": 2.67, "tensor": [[2.46, 0, 0], [0, 2.46, 0], [0, 0, 3.09]]}, {"site": "Ti", "mean": 4.85, "tensor": [[5.8, 0, 0], [0, 5.8, 0], [0, 0, 2.95]]}, {"site": "Te", "mean": 4.94, "tensor": [[5.92, 0, 0], [0, 5.92, 0], [0, 0, 2.99]]}, {"site": "O", "mean": -2.08, "tensor": [[-1.65, 0.3, 0.44], [0.2, -3.08, -0.28], [0.49, -0.16, -1.5]]}]}, "ground_state": {"method": "r²SCAN", "program": "dft", "energy_above_hull_meV_per_atom": 0, "magnetic_order": "none"}, "run_times": {"this_property": ["HSE06 single point (9 atoms, 3×3×3 k-mesh): 6 s on 16 vCPUs (AMD EPYC).", "HSE06 DFPT permittivity and Born charges with their ground state (9 atoms, 3×3×3 k-mesh, further k-points of its own for the field's response): 19 s on 16 vCPUs (AMD EPYC).", "Together these used 6.7 vCPU-minutes."]}}